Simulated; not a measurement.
{"formula": "Ba2InPbP", "space_group": "P2_1/m", "property": "relaxed structure and formation energy", "method": {"name": "r²SCAN+rVV10", "program": "our DFT code"}, "notes": ["A learned potential took the relaxation's first steps, and DFT finished it. No distortion of lower symmetry was looked for, except any that an order of spins or orbitals brings, so the crystal may be unstable against one.", "The hull is built from a list of measured and predicted phases of these elements, in the same method. Most of those were relaxed by a learned potential and then loosely by DFT, which in a few left the potential's cell as it was.", "Without spin–orbit coupling, which lowers free atoms of Tl, Pb, Bi and Po, the cohesive energy is too high.", "A label such as Ba1 counts that element's sites, in the structure's order.", "The formation energy is relative to bcc Ba, fcc In, fcc Pb and black P (measured enthalpies usually start from red P or else from white P, which lies higher).", "Our list of phases has no other structure of this formula, so none was compared."], "caution": "Some of these results are doubtful; see the notes after them.", "structure": {"cell": {"a": 8.096, "b": 4.768, "c": 9.991, "beta": 106.52}, "sites": [["Ba", "2e", 0.1807, 0.25, 0.3908], ["Ba", "2e", 0.2299, 0.25, 0.9743], ["In", "2e", 0.519, 0.25, 0.7298], ["Pb", "2e", 0.6904, 0.25, 0.3037], ["P", "2e", 0.8388, 0.25, 0.8264]], "relaxed_in": "r²SCAN+rVV10", "before_relaxation": {"source": "a calculated one from the Alexandria database", "space_group": "P2_1/m", "cell": {"a": 8.19, "b": 4.814, "c": 10.192, "beta": 106.96}, "sites": [["Ba", "2e", 0.1866, 0.25, 0.3884], ["Ba", "2e", 0.2274, 0.25, 0.9757], ["In", "2e", 0.5159, 0.25, 0.734], ["Pb", "2e", 0.6973, 0.25, 0.3044], ["P", "2e", 0.837, 0.25, 0.8269]]}}, "values": {"formation_energy_eV_per_atom": -0.884, "energy_above_hull_meV_per_atom": 32, "cohesive_energy_eV_per_atom": 3.63, "band_gap_eV": 0.0, "states_at_fermi_level_per_eV_per_atom": 0.03, "unenhanced_sommerfeld_coefficient_mJ_per_K2_per_mol_of_atoms": 0.06, "density_g_per_cm3": 5.64, "volume_Å3_per_atom": 36.98, "magnetic_order": "none", "formation_energy_with_spin_orbit_eV_per_atom": -0.896, "band_gap_with_spin_orbit_eV": 0.0, "states_at_fermi_level_with_spin_orbit_per_eV_per_atom": null, "dimensions_of_bonding": 3, "is_polar": false, "nearest_neighbours_Å": {"In–P": 2.49, "In–Pb": 2.89, "Ba–P": 3.09}, "neighbours": {"Ba1": "2 P at 3.20 Å (96° apart), 1 In at 3.70 Å and 3 Pb (2 at 3.78 and 1 at 3.81 Å) [1 more Pb at 4.45 Å]", "Ba2": "3 P (1 at 3.09 and 2 at 3.25 Å), 3 In (1 at 3.83 and 2 at 3.89 Å) and 2 Pb at 3.85 Å [1 more Pb at 4.21 Å]", "In": "1 P at 2.49 Å and 2 Pb at 2.89 Å", "Pb": "2 In at 2.89 Å (111° apart) and 5 Ba (2 at 3.78, 1 at 3.81 and 2 at 3.85 Å) [1 more Ba at 4.21 Å]", "P": "1 In at 2.49 Å and 5 Ba (1 at 3.09, 2 at 3.20 and 2 at 3.25 Å) [PInBa₅ octahedron, angles 83 to 100°]"}, "lowest_mixture_of_other_formulas": [{"formula": "BaInPb", "space_group": "P6_3/mmc", "share_of_atoms": 0.48, "formation_energy_eV_per_atom": -0.667, "structure_is_from": "OQMD"}, {"formula": "Ba3InP3", "space_group": "Pnma", "share_of_atoms": 0.28, "formation_energy_eV_per_atom": -1.162, "structure_is_by_analogy": true}, {"formula": "Ba5P4", "space_group": "Cmce", "share_of_atoms": 0.18, "formation_energy_eV_per_atom": -1.291, "structure_is_from": "the Materials Project"}, {"formula": "BaPb2", "space_group": "P-3m1", "share_of_atoms": 0.06, "formation_energy_eV_per_atom": -0.642, "structure_is_by_analogy": true}], "energy_above_that_mixture_meV_per_atom": 32}, "notes_on_the_results": {"notes": ["The values with spin–orbit coupling rest on a further run, with no atom moved. All the others leave it out. In our tests on six compounds, our DFT code and VASP differed by 0.01 eV per atom on average in the coupling's effect on the formation energy. The states vary steeply with energy near the Fermi level, so their average can be far from the density at that level itself.", "The states at the Fermi level are averaged over about 0.1 eV. Its bands overlap so little that this average may be what gives it most of them, so they and the Sommerfeld coefficient are only rough.", "Through its 2 P, Ba1 shares an edge with 1 Ba, and corners with 6 Ba (Ba–P–Ba 96 to 168°). Through its 3 P, Ba2 shares edges with 3 Ba, and corners with 6 Ba (Ba–P–Ba 94 to 168°). That count leaves out In and Pb.", "No moments survive from a start with parallel spins.", "Any gap is under 0.05 eV, as the valence and conduction bands touch or nearly do. They are at most 0.01 eV apart.", "With spin–orbit coupling it has no gap, as the valence and conduction bands touch.", "Its bands, in r²SCAN+rVV10, touch or overlap only slightly, and that functional can close a real gap."], "on_the_method": {"known_error": "On compounds with a large volume per atom in our tests, it missed measured formation enthalpies by 0.06 eV per atom and volumes by 1.7% on average. Its competing phases and elements may have used any of our builds. Put on one zero, their energies agreed within 0.13 meV per atom in nine of ten, but about one magnetic run in fifty ended in another state."}}, "run_times": {"relaxation_and_ground_state": ["The learned potential PET-MAD, first guess at the structure, which DFT may not use (10 atoms): 16 s on 4 vCPUs (AMD EPYC).", "Our DFT code, r²SCAN+rVV10 single point, 2 runs (10 atoms): 20 s (96 k-points, light settings) and 28 s (24 k-points, spin-polarised) on 4 vCPUs (Intel Xeon).", "Our DFT code, r²SCAN+rVV10 single point (10 atoms, 96 k-points, spin-polarised, light settings): 9 s on 16 vCPUs (Intel Xeon).", "Our DFT code, r²SCAN+rVV10 relaxation, 2 runs (10 atoms): 18 s (240 k-points, 2 steps) and 25 s (96 k-points, 7 steps) on 16 vCPUs (Intel Xeon).", "Our DFT code, r²SCAN+rVV10 single point with band energies, 2 runs (10 atoms, 120 k-points): 15 s (bands at 29 k-points) and 24 s (bands at 192 k-points) on 16 vCPUs (Intel Xeon).", "Our DFT code, r²SCAN+rVV10 single point with density of states (10 atoms, 48 k-points, 384-point k-mesh for the density of states): 30 s on 16 vCPUs (Intel Xeon).", "Our DFT code, r²SCAN+rVV10+SOC single point with density of states (10 atoms, 48 k-points, 384-point k-mesh for the density of states): 40 s on 16 vCPUs (Intel Xeon).", "Our DFT code, r²SCAN+rVV10+SOC single point with band energies (10 atoms, 48 k-points, bands at 15 k-points): 26 s on 16 vCPUs (Intel Xeon).", "Together these used 54 vCPU-minutes."]}}